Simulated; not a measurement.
{"property": "XPS core-level shifts at a defect", "host": "β-Ga₂O₃", "formula": "Ga2O3", "space_group": "C2/m", "defect": "As on a site of O", "symbol": "As_O(+1)", "charge": 1, "series": ["Core-level shifts of As in β-Ga₂O₃", "Core-level shifts of the host's atoms around a guest on a site of O in β-Ga₂O₃"], "method": "Every value is calculated by DFT, and not measured, in the plane-wave PAW program VASP 6.6.1. The cell has 170 sites, on a lattice from r²SCAN in our DFT code, with one mean-value k-point, a cutoff of 410 eV, a finer grid for the density than usual and the PAW files As_GW, Ga_d_GW and O. The start is the lowest state of this charge in an earlier search of many sites, shapes and spins, in r²SCAN and HSE06. Its relaxation is in the meta-GGA r²SCAN, as a closed shell. That state's bonds, charges and core levels are used to choose at most three atoms, within 5.5 Å of the defect. On that structure, r²SCAN, the screened hybrid HSE06 and the GGA PBEsol give each one's binding energy as the difference of two total energies (ΔSCF), without and with a whole core hole. Its electron leaves the cell, the valence electrons relax, and the atoms and the other core electrons are held. The hole has no spin, and there is no spin–orbit coupling. Such an energy holds a constant of the PAW file, so only its shift is given, from a reference in the same supercell. Our own code aligns each cell with the perfect one by its far atoms' core levels, and takes out the potential of a charged defect's images, as Kumagai and Oba's point charges (Phys. Rev. B 89, 195205) in the crystal's calculated static permittivity. Bader charges are from critic2, with the smooth valence density summed in the whole density's basins, so they can differ from all-electron ones. The warm-ups start from neutral atoms' density, which in a charged cell draws a harmless warning from VASP's mixer (BRMIX).", "definitions": "A positive shift is to a higher binding energy. It's that between two peaks of one sample, with one Fermi level, in the limit of few defects. A defect that moves the Fermi level also moves all the peaks together, which isn't counted. A charged defect's own potential is counted, with no screening by free carriers or by a nearby defect of the other sign. The initial-state part is from the Kohn–Sham core level in the ground state, and the screening part is the rest, which is negative where the electrons screen the hole better than at the reference. The final state is the one that an SCF with a closed shell reached, and there are no satellites, widths or intensities. Few atoms lie beside a dilute defect, so a shift doesn't show that its peak could be seen. A small v is a vacancy.", "lab_check": "This method missed its lab check, whose mark was a mean miss of 25%. On 36 shifts of a host's atom with one or two known bonds changed, r²SCAN's mean miss was 0.63 eV, or 56% of the measured shifts' mean size (59% in HSE06 and 52% in PBEsol). Of the 34 that were measured at 0.3 eV or more, it gave 33 the right sign and 1 almost no shift, but it gave the smaller shift of Si–H in silicon the wrong sign. All are lines of O, C, Si, Ge or As, so no metal's line was checked, and none was measured at a lone defect in a bulk crystal. They are of the same bond at a surface, at an interface or in a film, where its strain, screening and charge differ. Our shift was too large in 13 of the 14 where our defect was charged (mostly O–H), and too small in 15 of the 22 where it was neutral. On 6 shifts between two forms of a guest, mostly in heavily doped or implanted samples, r²SCAN's mean miss was 2.55 eV (89%), with every sign right. Most of that miss is from two shifts in SiO₂ between forms of opposite charge, which it made about 2.5 times too large.", "known_error": "In our tests in r²SCAN, a cell about twice as large moved 35 shifts at 16 charged defects by a mean 0.02 eV (1.5% of their mean size) and at most 0.08, and 12 shifts at 6 neutral ones by a mean 0.04 eV (6%) and at most 0.15, at a deep defect in silicon. A cutoff of 600 eV with harder PAW files for the light elements moved 20 shifts by a mean 0.01 eV (0.7%). Like atoms' core levels in the perfect cells differ by up to 0.04 eV, and mostly by under 0.01, so a shift of under 0.1 eV means little. Searching 47 defects again, with three times the random moves, found a state that was over 0.1 eV lower at 5 of their 154 stable charges (3%), all in oxides.", "notes": ["This PAW file for As freezes the shallow 3d shell that holds the hole, which can put its shifts off, above all beside O or F. "], "lines": [{"line": "As 3d", "atom": "As1", "which": "the defect's own As", "neighbours_in_r²SCAN": "1 O at 1.94 Å and 3 Ga at 2.28 to 2.29 Å", "Bader_charge_in_r²SCAN_e": -0.01, "against": "the line of As_Ga(+2) in the same crystal", "shift_eV": {"r²SCAN": -3.75, "HSE06": -3.7, "PBEsol": -3.35}, "agreement_between_methods": "The three methods agree on the sign. They span 0.40 eV, or 11% of their mean size.", "parts_in_r²SCAN_eV": {"initial_state": -3.64, "screening": -0.11}, "alignment_and_images_included_in_r²SCAN_eV": -0.23, "reference_sites_in_r²SCAN": [{"neighbours": "4 O at 1.70 to 1.71 Å", "Bader_charge_e": 2.69}]}, {"line": "Ga 2p", "atom": "Ga5", "which": "the Ga whose bonds the defect changes most, or one of several such, which is on or near a site of its own, 2.3 Å from the nearest part of the defect", "neighbours_in_r²SCAN": "3 O at 1.85 to 1.90 Å and 1 As at 2.29 Å", "Bader_charge_in_r²SCAN_e": 1.73, "against": "the line of Ga on the same kind of site in the perfect crystal", "shift_eV": {"r²SCAN": 0.34, "HSE06": 0.33, "PBEsol": 0.34}, "shift_from_the_mean_line_of_all_its_sites_eV": {"r²SCAN": 0.3, "HSE06": 0.29, "PBEsol": 0.28}, "agreement_between_methods": "The three methods agree on the sign. They span 0.01 eV, or 3% of their mean size.", "parts_in_r²SCAN_eV": {"initial_state": 0.74, "screening": -0.4}, "alignment_and_images_included_in_r²SCAN_eV": 0.37, "reference_sites_in_r²SCAN": [{"share": 0.5, "neighbours": "4 O at 1.84 to 1.87 Å", "Bader_charge_e": 1.91, "shift_from_the_mean_eV": 0.04}, {"is_this_atom's": true, "share": 0.5, "neighbours": "6 O at 1.94 to 2.08 Å", "Bader_charge_e": 2.0, "shift_from_the_mean_eV": -0.04}]}, {"line": "O 1s", "atom": "O2", "which": "the O whose bonds the defect changes most, or one of several such, which is on or near a site of its own, 1.9 Å from the nearest part of the defect", "neighbours_in_r²SCAN": "1 As at 1.94 Å and 3 Ga at 1.97 to 2.23 Å", "Bader_charge_in_r²SCAN_e": -1.23, "against": "the line of O on the same kind of site in the perfect crystal", "shift_eV": {"r²SCAN": 1.72, "HSE06": 1.76, "PBEsol": 1.64}, "shift_from_the_mean_line_of_all_its_sites_eV": {"r²SCAN": 1.84, "HSE06": 1.89, "PBEsol": 1.75}, "agreement_between_methods": "The three methods agree on the sign. They span 0.12 eV, or 7% of their mean size.", "parts_in_r²SCAN_eV": {"initial_state": 2.3, "screening": -0.58}, "alignment_and_images_included_in_r²SCAN_eV": 0.37, "reference_sites_in_r²SCAN": [{"share": 0.33, "neighbours": "4 Ga at 1.87 to 2.08 Å", "Bader_charge_e": -1.31, "shift_from_the_mean_eV": 0.1}, {"is_this_atom's": true, "share": 0.33, "neighbours": "3 Ga at 1.84 to 1.94 Å", "Bader_charge_e": -1.3, "shift_from_the_mean_eV": 0.12}, {"share": 0.33, "neighbours": "3 Ga at 1.84 to 1.94 Å", "Bader_charge_e": -1.3, "shift_from_the_mean_eV": -0.22}]}], "structure_in_r²SCAN": {"shape": "One As lies 0.45 Å from a 3-fold site of O, with 1 O at 1.94 Å and 3 Ga at 2.28 to 2.29 Å. The site of O that holds As is of kind 2 of 3, which has 3 Ga at 1.84 to 1.94 Å in the perfect crystal.", "largest_force_eV_per_Å": 0.04, "triplet_above_the_closed_shell_at_this_structure_and_k_point_eV": 2.85, "nearest_and_most_shifted_atoms": {"columns": "atom, x, y and z (Å from the defect's middle), Bader charge (e), and initial-state shift (eV; As 3d, Ga 2p and O 1s) from its own site in the perfect crystal, or for one of the defect's own atoms from its reference", "rows": ["As1 0.000 0.000 0.000 -0.01 -3.64", "O2 -0.446 0.001 1.886 -1.23 +2.30", "Ga3 -1.235 1.759 -0.762 +1.66 +0.54", "Ga4 -1.231 -1.760 -0.769 +1.66 +0.54", "Ga5 2.262 -0.003 -0.347 +1.73 +0.74", "O6 1.777 1.685 1.339 -1.30 +0.01", "O7 1.786 -1.688 1.335 -1.30 +0.01", "O8 -2.488 -1.566 0.610 -1.30 +0.35", "O9 -2.494 1.578 0.611 -1.30 +0.36", "Ga10 0.452 -1.600 2.589 +1.90 +0.68", "Ga11 0.441 1.607 2.592 +1.90 +0.68", "O12 2.342 1.618 -1.329 -1.29 +0.53", "O13 2.345 -1.621 -1.328 -1.29 +0.52", "O14 0.703 0.000 -3.119 -1.29 +0.73", "O15 -0.068 3.163 -0.482 -1.29 +0.18", "O16 -0.062 -3.164 -0.486 -1.29 +0.17", "Ga17 -2.671 0.006 1.953 +1.98 +0.76", "O18 3.868 -0.003 0.569 -1.30 +0.61"]}, "references": {"As_Ga(+2)": "One As lies on a 4-fold site of Ga, with 4 O at 1.70 to 1.71 Å. The site of Ga that holds As is of kind 1 of 2, which has 4 O at 1.84 to 1.87 Å in the perfect crystal."}, "primitive_cell_Å": ["0.0000 3.0398 0.0000", "-1.3888 0.0000 5.6410", "6.1283 -1.5199 0.0022"], "supercell_matrix": [[-2, -2, -1], [-4, 1, 0], [1, -1, -2]], "nearest_image_Å": 12.6}, "run_times": ["r²SCAN relaxation in VASP, with core levels and a triplet's single point, 2 runs (170 atoms): 2,163 to 2,351 s each on 16 vCPUs (AMD EPYC).", "r²SCAN relaxation of the perfect cell in VASP, with core levels (170 atoms): 1,010 s on 16 vCPUs (AMD EPYC).", "r²SCAN single point in VASP, and its Bader charges in critic2, 3 runs (170 atoms): 614 to 825 s each on 16 vCPUs (AMD EPYC).", "r²SCAN single points without a core hole and with each, in VASP, from a semilocal warm-up, 4 runs (170 atoms): 1,134 to 2,180 s each on 16 vCPUs (AMD EPYC).", "HSE06 single point without a core hole, in VASP, from a semilocal warm-up, 3 runs (170 atoms): 2,408 to 3,447 s each on 16 vCPUs (AMD EPYC).", "HSE06 single point with a core hole, in VASP, from a semilocal warm-up, 9 runs (170 atoms): 2,048 to 4,039 s each on 16 vCPUs (AMD EPYC, Intel Xeon).", "PBEsol single points without a core hole and with each, in VASP, from a semilocal warm-up, 4 runs (170 atoms): 491 to 5,254 s each on 16 vCPUs (AMD EPYC).", "PBEsol single point without a core hole, in VASP, from a semilocal warm-up (170 atoms): 371 s on 16 vCPUs (AMD EPYC)."]}